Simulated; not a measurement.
{"formula": "Ga5P3Te3", "space_group": "Pmm2", "property": "band gap", "method": {"name": "HSE06, without phonons or spin–orbit coupling, but for the values that name the coupling", "program": "dft"}, "notes": ["The change that spin–orbit coupling makes to the gap is from HSE06 made self-consistent with it.", "Coordinates of k are in the reciprocal axes of the conventional cell."], "caution": "The crystal's structure or ground state is in some doubt; see the notes after the results.", "values": {"band_gap_eV": 0.33, "gap_type": "indirect", "valence_top_at": "zone-boundary point k = (0, 0.5, 0)", "conduction_bottom_at": "zone-boundary point k = (0.5, 0.5, 0)", "least_direct_gap_eV": 0.5, "least_direct_gap_at": "Γ", "band_gap_with_spin_orbit_eV": 0.32, "least_direct_gap_with_spin_orbit_eV": 0.5}, "structure": {"cell": {"a": 3.973, "b": 12.002, "c": 5.649}, "sites": [["Ga", "1a", 0, 0, 0], ["Ga", "2g", 0, 0.324, 0.0392], ["Ga", "2h", 0.5, 0.1524, 0.4984], ["P", "1c", 0.5, 0, 0.7608], ["P", "2g", 0, 0.1561, 0.2604], ["Te", "1b", 0, 0.5, 0.2984], ["Te", "2h", 0.5, 0.3396, 0.7377]], "relaxed_in": "r²SCAN+rVV10", "starting_structure": "a calculated one, made by putting other elements into a structure from the Materials Project or the Crystallography Open Database and relaxing it with the learned potential PET-OMat"}, "ground_state": {"method": "r²SCAN+rVV10", "program": "dft", "energy_above_hull_meV_per_atom": 39, "band_gap_eV": 0.0, "band_gap_with_spin_orbit_eV": 0.0, "magnetic_order": "none"}, "notes_on_the_results": {"notes": ["The remaining notes are on the crystal's structure and ground state.", "The ground state's bands, in r²SCAN+rVV10, touch or overlap only slightly, and that functional can close a real gap."], "on_the_method": {"known_error": "In our tests on 27 semiconductors to which it gave under 1 eV, HSE06 missed the measured gap by 0.2 eV on average."}}, "run_times": {"this_property": ["HSE06 single point (11 atoms, 64 k-points): 29 s on 16 vCPUs (AMD EPYC).", "HSE06 single point with band energies, 5 runs (11 atoms): from 20 s (18 k-points, bands at 4 k-points) to 2.0 min (64 k-points, bands at 4 k-points) on 16 vCPUs, summing to 4.0 min.", "HSE06+SOC single point with band energies, 2 runs (11 atoms, 36 k-points): 1.9 min (bands at 1 k-point) and 3.5 min (bands at 4 k-points) on 32 vCPUs (AMD EPYC).", "Together these used 4.1 vCPU-hours."]}}